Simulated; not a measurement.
{"formula": "Ag7Se", "space_group": "Fm-3m", "property": "relaxed structure and formation energy", "method": {"name": "r²SCAN", "program": "dft", "known_error": "On alloys and other crystals with few anions or none in our tests, it missed measured formation enthalpies by 0.05 eV per atom and volumes by 1.5% on average. Its competing phases and elements may have used any of our builds. Put on one zero, their energies agreed within 0.13 meV per atom in nine of ten, but about one magnetic run in fifty ended in another state."}, "notes": ["A learned potential took the relaxation's first steps, and DFT finished it. No distortion of lower symmetry was looked for, except any that an order of spins or orbitals brings, so the crystal may be unstable against one.", "The hull is built from a list of measured and predicted phases of these elements, in the same method. Most of those were relaxed by a learned potential and then loosely by DFT, which in a few left the potential's cell as it was.", "In our tests the cohesive energies of 22 transition metals missed by 0.4 eV per atom on average, and a compound carries its elements' errors in proportion.", "The states at the Fermi level are averaged over about 0.1 eV.", "A label such as Ag1 counts that element's sites, in the structure's order.", "The formation energy is relative to fcc Ag and trigonal Se.", "Our list of phases has no other structure of this formula, so none was compared."], "structure": {"cell": {"a": 8.297}, "sites": [["Ag", "4a", 0, 0, 0], ["Ag", "24d", 0, 0.25, 0.25], ["Se", "4b", 0.5, 0.5, 0.5]], "relaxed_in": "r²SCAN", "before_relaxation": {"source": "a calculated one from the Alexandria database", "space_group": "Fm-3m", "cell": {"a": 8.381}, "sites": [["Ag", "4a", 0, 0, 0], ["Ag", "24d", 0, 0.25, 0.25], ["Se", "4b", 0.5, 0.5, 0.5]]}}, "values": {"formation_energy_eV_per_atom": 0.047, "energy_above_hull_meV_per_atom": 97, "cohesive_energy_eV_per_atom": 2.78, "band_gap_eV": 0.0, "states_at_fermi_level_per_eV_per_atom": 0.22, "unenhanced_sommerfeld_coefficient_mJ_per_K2_per_mol_of_atoms": 0.53, "density_g_per_cm3": 9.7, "volume_Å3_per_atom": 17.85, "magnetic_order": "none", "dimensions_of_bonding": 3, "is_polar": false, "nearest_neighbours_Å": {"Ag–Ag": 2.93, "Ag–Se": 2.93}, "neighbours": {"Ag1": "12 Ag at 2.93 Å [cuboctahedron]", "Ag2": "10 Ag at 2.93 Å and 2 Se at 2.93 Å", "Se": "12 Ag at 2.93 Å [SeAg₁₂ cuboctahedron]"}, "lowest_mixture_of_other_formulas": [{"formula": "Ag", "share_of_atoms": 0.625}, {"formula": "Ag2Se", "space_group": "P2_12_12_1", "share_of_atoms": 0.375, "formation_energy_eV_per_atom": -0.132, "structure_is_from": "the Materials Project"}], "energy_above_that_mixture_meV_per_atom": 97}, "notes_on_the_results": {"notes": ["No lower state came from starting with parallel or opposed spins. The first, coarse run had moments, which died in the relaxation."]}, "run_times": {"relaxation_and_ground_state": ["The learned potential PET-MAD, first guess at the structure, which DFT may not use (8 atoms): 11 s on 4 vCPUs (Intel Xeon).", "r²SCAN single point, 8 runs: from 6 s (8 atoms, 6×6×6 k-mesh, spin-polarised, light settings) to 21 s (16 atoms, 108 k-points, spin-polarised, light settings) on 4 vCPUs (AMD EPYC), summing to 90 s.", "r²SCAN relaxation, 2 runs (8 atoms, 7×7×7 k-mesh, spin-polarised, 4 steps): 6 to 8 s each on 16 vCPUs.", "r²SCAN single point with band energies (8 atoms, 7×7×7 k-mesh, bands at 68 k-points): 9 s on 4 vCPUs (AMD EPYC).", "Together these used 11 vCPU-minutes."]}}